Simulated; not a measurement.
{"formula": "Bi2Nb3S6", "space_group": "P6_3/mcm", "property": "shifts of the vibrations at Γ with pressure", "method": {"name": "harmonic modes at Γ, from force constants by perturbation theory in r²SCAN, in cells with 2% less and more volume, with the shape and atoms relaxed", "program": "The DFT code, with our own scripts for the modes and their slopes", "known_error": "In our only test on a metal, Sb, the slope was nearly twice the measured one, while in 14 insulators without moments, half of 62 measured slopes, all under 10 cm⁻¹ per GPa, were met within 0.4."}, "notes": ["A Grüneisen parameter is −d ln ν/d ln V, and a slope is that times the frequency over the bulk modulus, both at zero pressure and 0 K.", "Under 50 cm⁻¹ neither a Grüneisen parameter nor a slope counts as a value, since a small error in the forces can change them much.", "In our tests, two codes' Grüneisen parameters differed by up to 0.15 for lines above 170 cm⁻¹, and mostly by up to 0.4 for those from 90 to 150, and none under 90 was compared. For a line near 90 cm⁻¹ that pressure softens fast, they were −5.9 and −4.4.", "In our tests on 20 non-magnetic metals in r²SCAN, 1.5 times the k-points along each axis changed the highest line's Grüneisen parameter by 3% or less in 18, and by 10 and 14% in the other two.", "The k-points can move a metal's low modes far: in our tests a denser mesh raised one by half in one metal, and made a large imaginary one real in another.", "The vibrations are calculated without spin–orbit coupling, which can shift them with such heavy atoms."], "caution": "Some of these results are doubtful; see the notes after them.", "values": {"highest_mode_slope_cm-1_per_GPa": 5.0, "highest_mode_gruneisen_parameter": 0.85, "least_gruneisen_parameter_of_modes_from_50_cm-1": 0.22, "modes": [{"frequency_cm-1": 20, "symmetry": "E2g", "allowed_in": "Raman", "gruneisen_parameter": null, "slope_cm-1_per_GPa": null, "kinetic_energy_and_motion": "Nb 59%, S 41%"}, {"frequency_cm-1": 26, "symmetry": "E2u", "allowed_in": "neither Raman nor infrared", "gruneisen_parameter": null, "slope_cm-1_per_GPa": null, "kinetic_energy_and_motion": "Bi 100%"}, {"frequency_cm-1": 36, "symmetry": "E1u", "allowed_in": "infrared", "gruneisen_parameter": null, "slope_cm-1_per_GPa": null, "kinetic_energy_and_motion": "Bi 53%, Nb 28%, S 19%"}, {"frequency_cm-1": 59, "symmetry": "B1u", "allowed_in": "neither Raman nor infrared", "gruneisen_parameter": 5.2, "slope_cm-1_per_GPa": 4.2, "kinetic_energy_and_motion": "Bi 98%"}, {"frequency_cm-1": 68, "symmetry": "A2g", "allowed_in": "neither Raman nor infrared", "gruneisen_parameter": 2.9, "slope_cm-1_per_GPa": 2.7, "kinetic_energy_and_motion": "Bi 97%"}, {"frequency_cm-1": 74, "symmetry": "B1g", "allowed_in": "neither Raman nor infrared", "gruneisen_parameter": 3.1, "slope_cm-1_per_GPa": 3.1, "kinetic_energy_and_motion": "Bi 100%"}, {"frequency_cm-1": 88, "symmetry": "A2u", "allowed_in": "infrared", "gruneisen_parameter": 4.9, "slope_cm-1_per_GPa": 5.9, "kinetic_energy_and_motion": "Bi 53%, Nb 29%, S 18%"}, {"frequency_cm-1": 92, "symmetry": "B2g", "allowed_in": "neither Raman nor infrared", "gruneisen_parameter": 2.6, "slope_cm-1_per_GPa": 3.3, "kinetic_energy_and_motion": "Nb 63%, S 37%"}, {"frequency_cm-1": 94, "symmetry": "E1g", "allowed_in": "Raman", "gruneisen_parameter": 1.5, "slope_cm-1_per_GPa": 1.9, "kinetic_energy_and_motion": "Bi 99%"}, {"frequency_cm-1": 94, "symmetry": "E2g", "allowed_in": "Raman", "gruneisen_parameter": 1.5, "slope_cm-1_per_GPa": 1.9, "kinetic_energy_and_motion": "Bi 100%"}, {"frequency_cm-1": 166, "symmetry": "E1u", "allowed_in": "infrared", "gruneisen_parameter": 1.0, "slope_cm-1_per_GPa": 2.3, "kinetic_energy_and_motion": "Nb 73%, S 27%"}, {"frequency_cm-1": 171, "symmetry": "E2g", "allowed_in": "Raman", "gruneisen_parameter": 1.09, "slope_cm-1_per_GPa": 2.5, "kinetic_energy_and_motion": "Nb 72%, S 28%"}, {"frequency_cm-1": 174, "symmetry": "E2u", "allowed_in": "neither Raman nor infrared", "gruneisen_parameter": 0.33, "slope_cm-1_per_GPa": 0.8, "kinetic_energy_and_motion": "Nb 70%, S 30%"}, {"frequency_cm-1": 174, "symmetry": "E1g", "allowed_in": "Raman", "gruneisen_parameter": 0.33, "slope_cm-1_per_GPa": 0.8, "kinetic_energy_and_motion": "Nb 70%, S 30%"}, {"frequency_cm-1": 195, "symmetry": "B2u", "allowed_in": "neither Raman nor infrared", "gruneisen_parameter": 0.97, "slope_cm-1_per_GPa": 2.6, "kinetic_energy_and_motion": "Nb 86%"}, {"frequency_cm-1": 196, "symmetry": "A2g", "allowed_in": "neither Raman nor infrared", "gruneisen_parameter": 0.97, "slope_cm-1_per_GPa": 2.6, "kinetic_energy_and_motion": "Nb 80%, S 16%"}, {"frequency_cm-1": 196, "symmetry": "A1g", "allowed_in": "Raman", "gruneisen_parameter": 0.65, "slope_cm-1_per_GPa": 1.7, "kinetic_energy_and_motion": "Nb 79%, S 21%"}, {"frequency_cm-1": 198, "symmetry": "B1u", "allowed_in": "neither Raman nor infrared", "gruneisen_parameter": 0.77, "slope_cm-1_per_GPa": 2.1, "kinetic_energy_and_motion": "Nb 78%, S 20%"}, {"frequency_cm-1": 253, "symmetry": "E2u", "allowed_in": "neither Raman nor infrared", "gruneisen_parameter": 0.64, "slope_cm-1_per_GPa": 2.2, "kinetic_energy_and_motion": "S 100%"}, {"frequency_cm-1": 255, "symmetry": "E1g", "allowed_in": "Raman", "gruneisen_parameter": 0.61, "slope_cm-1_per_GPa": 2.1, "kinetic_energy_and_motion": "S 100%"}, {"frequency_cm-1": 294, "symmetry": "A2u", "allowed_in": "infrared", "gruneisen_parameter": 1.06, "slope_cm-1_per_GPa": 4.3, "kinetic_energy_and_motion": "S 100%; stretches Nb–S"}, {"frequency_cm-1": 295, "symmetry": "B1g", "allowed_in": "neither Raman nor infrared", "gruneisen_parameter": 1.7, "slope_cm-1_per_GPa": 6.8, "kinetic_energy_and_motion": "S 100%; stretches Nb–S"}, {"frequency_cm-1": 304, "symmetry": "B2g", "allowed_in": "neither Raman nor infrared", "gruneisen_parameter": 1.18, "slope_cm-1_per_GPa": 4.9, "kinetic_energy_and_motion": "S 99%; stretches Nb–S"}, {"frequency_cm-1": 318, "symmetry": "E1u", "allowed_in": "infrared", "gruneisen_parameter": 0.7, "slope_cm-1_per_GPa": 3.0, "kinetic_energy_and_motion": "S 100%"}, {"frequency_cm-1": 318, "symmetry": "E2g", "allowed_in": "Raman", "gruneisen_parameter": 0.69, "slope_cm-1_per_GPa": 3.0, "kinetic_energy_and_motion": "S 100%"}, {"frequency_cm-1": 321, "symmetry": "E2u", "allowed_in": "neither Raman nor infrared", "gruneisen_parameter": 0.82, "slope_cm-1_per_GPa": 3.6, "kinetic_energy_and_motion": "S 99%; stretches Nb–S"}, {"frequency_cm-1": 322, "symmetry": "E1g", "allowed_in": "Raman", "gruneisen_parameter": 0.82, "slope_cm-1_per_GPa": 3.6, "kinetic_energy_and_motion": "S 98%; stretches Nb–S"}, {"frequency_cm-1": 324, "symmetry": "E2u", "allowed_in": "neither Raman nor infrared", "gruneisen_parameter": 0.94, "slope_cm-1_per_GPa": 4.2, "kinetic_energy_and_motion": "S 71%, Nb 29%; stretches Nb–S"}, {"frequency_cm-1": 325, "symmetry": "E1g", "allowed_in": "Raman", "gruneisen_parameter": 0.93, "slope_cm-1_per_GPa": 4.1, "kinetic_energy_and_motion": "S 72%, Nb 28%; stretches Nb–S"}, {"frequency_cm-1": 330, "symmetry": "A1u", "allowed_in": "neither Raman nor infrared", "gruneisen_parameter": 1.75, "slope_cm-1_per_GPa": 7.8, "kinetic_energy_and_motion": "S 100%; stretches Nb–S"}, {"frequency_cm-1": 332, "symmetry": "E1u", "allowed_in": "infrared", "gruneisen_parameter": 0.92, "slope_cm-1_per_GPa": 4.2, "kinetic_energy_and_motion": "S 73%, Nb 27%; stretches Nb–S"}, {"frequency_cm-1": 333, "symmetry": "E2g", "allowed_in": "Raman", "gruneisen_parameter": 0.94, "slope_cm-1_per_GPa": 4.3, "kinetic_energy_and_motion": "S 72%, Nb 28%; stretches Nb–S"}, {"frequency_cm-1": 353, "symmetry": "E1u", "allowed_in": "infrared", "gruneisen_parameter": 0.68, "slope_cm-1_per_GPa": 3.3, "kinetic_energy_and_motion": "S 59%, Nb 41%; stretches Nb–S"}, {"frequency_cm-1": 353, "symmetry": "E2g", "allowed_in": "Raman", "gruneisen_parameter": 0.66, "slope_cm-1_per_GPa": 3.2, "kinetic_energy_and_motion": "S 59%, Nb 41%; stretches Nb–S"}, {"frequency_cm-1": 364, "symmetry": "B1u", "allowed_in": "neither Raman nor infrared", "gruneisen_parameter": 0.77, "slope_cm-1_per_GPa": 3.8, "kinetic_energy_and_motion": "S 100%; stretches Nb–S"}, {"frequency_cm-1": 369, "symmetry": "B1u", "allowed_in": "neither Raman nor infrared", "gruneisen_parameter": 0.53, "slope_cm-1_per_GPa": 2.6, "kinetic_energy_and_motion": "S 79%, Nb 21%; stretches Nb–S"}, {"frequency_cm-1": 371, "symmetry": "A1g", "allowed_in": "Raman", "gruneisen_parameter": 0.22, "slope_cm-1_per_GPa": 1.1, "kinetic_energy_and_motion": "S 83%, Nb 17%; stretches Nb–S"}, {"frequency_cm-1": 371, "symmetry": "A2g", "allowed_in": "neither Raman nor infrared", "gruneisen_parameter": 1.07, "slope_cm-1_per_GPa": 5.4, "kinetic_energy_and_motion": "S 83%, Nb 17%; stretches Nb–S"}, {"frequency_cm-1": 391, "symmetry": "A1g", "allowed_in": "Raman", "gruneisen_parameter": 1.16, "slope_cm-1_per_GPa": 6.2, "kinetic_energy_and_motion": "S 96%; stretches Nb–S"}, {"frequency_cm-1": 396, "symmetry": "B2u", "allowed_in": "neither Raman nor infrared", "gruneisen_parameter": 1.22, "slope_cm-1_per_GPa": 6.6, "kinetic_energy_and_motion": "S 86%; stretches Nb–S"}, {"frequency_cm-1": 414, "symmetry": "B2g", "allowed_in": "neither Raman nor infrared", "gruneisen_parameter": 1.06, "slope_cm-1_per_GPa": 6.0, "kinetic_energy_and_motion": "S 64%, Nb 36%; stretches Nb–S"}, {"frequency_cm-1": 428, "symmetry": "A2u", "allowed_in": "infrared", "gruneisen_parameter": 0.85, "slope_cm-1_per_GPa": 5.0, "kinetic_energy_and_motion": "S 61%, Nb 39%; stretches Nb–S"}], "bulk_modulus_GPa": 73, "percent_change_of_axes_for_1_percent_of_volume": {"a": 0.32, "c": 0.36}}, "structure": {"cell": {"a": 5.777, "c": 17.4}, "sites": [["Bi", "4d", "1/3", "2/3", 0], ["Nb", "6g", 0.3262, 0, 0.25], ["S", "4e", 0, 0, 0.1585], ["S", "8h", "1/3", "2/3", 0.1619]], "relaxed_in": "r²SCAN", "starting_structure": "a calculated one from the Materials Project"}, "ground_state": {"method": "r²SCAN", "program": "dft", "energy_above_hull_meV_per_atom": 0, "magnetic_order": "none"}, "notes_on_the_results": {"notes": ["If it's really a metal, free electrons largely hide the infrared lines.", "A separate calculation of its harmonic spectrum, by frozen waves, found no imaginary mode at its own wavevectors."]}, "run_times": {"this_property": ["r²SCAN relaxation in a fixed cell, 5 runs (22 atoms, 243 k-points): from 13 s (1 step) to 33 s (4 steps) on 16 vCPUs (AMD EPYC), summing to 1.9 min.", "r²SCAN DFPT Γ-point phonons with their ground state, 3 runs (22 atoms, 243 k-points): 34 to 38 min each on 16 vCPUs (AMD EPYC), summing to 1.8 h.", "Together these used 29 vCPU-hours."]}}